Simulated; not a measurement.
{"formula": "Pd3Cu2Au3", "space_group": "Immm", "property": "Mössbauer parameters", "of": {"nucleus": "197Au"}, "method": {"name": "r²SCAN", "program": "dft", "known_error": "Those of linear gold(I) were 11 to 38% too small, and those of square-planar gold(III) up to 1.9 mm/s off, most of all where the measured one is near zero."}, "notes": ["Spin–orbit coupling is left out, which can move the gradients at and beside Au. In our tests it moved some heavy elements' by next to nothing, and Bi's in Bi₂Se₃ by over half."], "caution": "Some of these results are doubtful; see the notes after them.", "values": {"sites": {"Au1": {"isomer_shift_mm_per_s": null, "quadrupole_splitting_mm_per_s": -0.1, "Vzz_1e21_V_per_m2": -0.85, "asymmetry": 0.58, "Vzz_axis": "along a"}, "Au2": {"isomer_shift_mm_per_s": null, "quadrupole_splitting_mm_per_s": 0.45, "Vzz_1e21_V_per_m2": 4.26, "asymmetry": 0.17, "Vzz_axis": "along c"}}}, "structure": {"cell": {"a": 3.933, "b": 4.04, "c": 15.104}, "sites": [["Pd", "2a", 0, 0, 0], ["Pd", "4j", 0.5, 0, 0.364], ["Cu", "4i", 0, 0, 0.2506], ["Au", "2c", 0.5, 0.5, 0], ["Au", "4j", 0.5, 0, 0.1358]], "relaxed_in": "r²SCAN", "starting_structure": "a calculated one from the Open Quantum Materials Database"}, "ground_state": {"method": "r²SCAN", "program": "dft", "energy_above_hull_meV_per_atom": 0, "magnetic_order": "none"}, "notes_on_the_results": {"notes": ["The parameters are for atoms at rest. Velocities are for the γ ray of 77.3 keV. The splitting has the sign of eQVzz, for the ground level's tabulated quadrupole moment Q of +547 mb (Stone, IAEA, INDC(NDS)-0833, 2021). A site's number counts its element's sites in the structure's order.", "At Au1 the isomer shift comes out as +0.53 mm/s.", "At Au1, a coarser mesh of k-points changes the quadrupole splitting by 0.02 mm/s.", "At Au2 the isomer shift comes out as +1.23 mm/s.", "By Löwdin's projections in the DFT code, Au1's d orbitals hold 9.74 electrons, and dxy + dx²−y² − (dxz + dyz)/2 − dz² is 0.00, with z along the axis of Vzz; Au2's d orbitals hold 9.75 electrons, and dxy + dx²−y² − (dxz + dyz)/2 − dz² is 0.00, with z along the axis of Vzz. These counts move charge from anions to cations, so they compare only between sites with like neighbours, and to about 0.03 electron. A positive imbalance makes Vzz more positive, but uneven p orbitals, which aren't counted, often outweigh it.", "The isomer shift is against a source in Pt, from the density at the nucleus by a straight line that is fitted to the measured shifts of 12 sites. It misses those by nearly a fifth of their range, so the shift isn't given as a value."]}, "run_times": {"this_property": ["r²SCAN single point with electric field gradients (8 atoms, 3,456 k-points): 2.3 min on 4 vCPUs (Intel Xeon).", "r²SCAN single point with electric field gradients on a coarser k-mesh as a check (8 atoms, 1,728 k-points): 87 s on 4 vCPUs (Intel Xeon).", "r²SCAN single point (8 atoms, 800 k-points): 52 s on 4 vCPUs (AMD EPYC).", "Together these used 18 vCPU-minutes."]}}